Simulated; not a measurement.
{"formula": "LiCu3ZrS4", "space_group": "P-43m", "property": "band gap", "method": {"name": "HSE06, without phonons or spin–orbit coupling, but for the values that name the coupling", "program": "dft", "known_error": "In our tests on nine compounds of Cu with an early transition metal, HSE06 was usually too wide, by 0.3 eV on average, and in two such oxides of Ag it was within 0.25."}, "structure": {"cell": {"a": 5.594}, "sites": [["Li", "1a", 0, 0, 0], ["Cu", "3c", 0, 0.5, 0.5], ["Zr", "1b", 0.5, 0.5, 0.5], ["S", "4e", 0.253, 0.253, 0.253]], "relaxed_in": "r²SCAN", "starting_structure": "a calculated one from the Open Quantum Materials Database"}, "values": {"band_gap_eV": 3.08, "gap_type": "indirect", "valence_top_at": "R", "conduction_bottom_at": "X", "least_direct_gap_eV": 3.24, "least_direct_gap_at": "Γ", "band_gap_with_spin_orbit_eV": 3.02}, "ground_state": {"method": "r²SCAN", "program": "dft", "energy_above_hull_meV_per_atom": 66, "band_gap_eV": 2.22, "magnetic_order": "none"}, "notes_on_the_results": {"notes": ["The gap with spin–orbit coupling is HSE06's, less the 0.06 eV that the coupling takes from the gap in r²SCAN on this structure."]}, "run_times": {"this_property": ["HSE06 single point with band energies (9 atoms, 54 k-points, bands at 4 k-points): 19 s on 16 vCPUs (Intel Xeon).", "r²SCAN+SOC single point with band energies (9 atoms, 54 k-points, with a search for the band edges over many further k-points): 16 s on 16 vCPUs (Intel Xeon).", "Together these used 9.3 vCPU-minutes.", "Of these, the runs added for a study of the band edges with spin–orbit coupling (methods run: r²SCAN+SOC) used 4.3 vCPU-minutes.", "A calculation may also rest on runs that weren't added for it."]}}